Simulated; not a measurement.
{"formula": "(H3O)(HF)F", "space_group": "P2_1/c", "property": "refractive index and optical absorption", "method": {"name": "r²SCAN+rVV10 by independent particles, moved to HSE06's gap, without excitons, local fields, phonons or spin–orbit coupling", "program": "dft", "known_error": "In our tests on three crystals of molecules or rare-gas atoms the refractive index was 6 to 9% too high, partly because their relaxed cells are denser than the measured ones."}, "notes": ["The onsets rest on HSE06's gap, which is too narrow in such crystals, and leave out excitons, which lower a real edge and so take back much of that error, or reverse it. In our two tests, that gap lay 0.3 and 0.4 eV above the measured edge of absorption.", "The remaining notes are on the crystal's structure and ground state.", "In a crystal of molecules, the gap in r²SCAN+rVV10 was typically 35 to 45% narrower than by G₀W₀ in our tests."], "values": {"refractive_index_at_long_wavelengths": 1.37, "electronic_permittivity": 1.89, "refractive_index_at_589_nm": 1.38, "refractive_index_at_589_nm_by_polarisation": {"perpendicular to the bc plane": 1.36, "along b": 1.38, "along c": 1.4}, "birefringence_at_long_wavelengths": 0.042, "birefringence_at_589_nm": 0.043, "abbe_number": 130, "onset_of_direct_absorption_at_1_per_μm_eV": 9.87, "onset_above_band_gap_eV": 0.37, "onset_of_direct_absorption_at_10_per_μm_eV": 10.36, "direct_absorption_at_589_nm_per_μm": 0, "efficiency_of_an_ideal_solar_cell_0.5_μm_thick_by_direct_absorption_percent": 0.0}, "structure": {"cell": {"a": 3.266, "b": 5.936, "c": 11.031, "beta": 97.35}, "sites": [["O", "4e", 0.0365, 0.1497, 0.3773], ["H", "4e", 0.111, 0.7054, 0.6544], ["H", "4e", 0.1769, 0.0793, 0.3092], ["H", "4e", 0.2403, 0.1864, 0.45], ["H", "4e", 0.4567, 0.1297, 0.1192], ["F", "4e", 0.3377, -0.0119, 0.2015], ["F", "4e", 0.4371, 0.7329, 0.4425]], "relaxed_in": "r²SCAN+rVV10", "starting_structure": "a measured one, of the deuterated compound, from the Crystallography Open Database"}, "ground_state": {"method": "r²SCAN+rVV10", "program": "dft", "energy_above_hull_meV_per_atom": 0, "magnetic_order": "none"}, "notes_on_the_results": {"notes": ["Every transition is moved up by 1.58 eV, which makes the least direct gap 9.76 eV, as in HSE06. The band gap in HSE06 is 9.50 eV, and without phonons nothing is absorbed between the two.", "The transition across r²SCAN+rVV10's least direct gap, at Γ, is weak: its Kane energy 2|p|²/m is 0.09 eV, as a mean over polarisations. The first transition at that point whose mean Kane energy is 1 eV or more lies 0.05 eV higher.", "Some polarisation reaches 1 per μm at 9.80 eV, and at 10.04 eV all of them do, a spread of 0.24 eV. The first polarisation lies at 21° from a and the last at 30° from c, 89° apart.", "Up to 17 eV, the mean ε₂, smoothed by 0.1 eV, has a peak of 1.3 at 14.7 eV.", "The remaining notes are on the crystal's structure and ground state.", "Its volume ends 10% smaller than in the measured structure from which it began. The calculation leaves out thermal and zero-point expansion."]}, "run_times": {"this_property": ["HSE06 single point with band energies (28 atoms, 30 k-points, bands at 6 k-points): 15 s on 16 vCPUs (AMD EPYC).", "r²SCAN+rVV10 single point with independent-particle optics (28 atoms, 84 k-points, 42-point k-mesh for the optics, 117 bands, k·p interpolation between the k-points): 31 s on 16 vCPUs (Intel Xeon).", "r²SCAN+rVV10 single point with independent-particle optics (28 atoms, 84 k-points, 1 k-point for the optics, 50 empty bands): 8 s on 16 vCPUs (Intel Xeon).", "Together these used 14 vCPU-minutes."]}}